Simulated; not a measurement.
{"formula": "KY(SeO4)2", "space_group": "C2/m", "property": "lattice thermal conductivity", "of": {"temperature_K": 300}, "method": {"name": "harmonic phonons by finite displacements in r²SCAN", "program": "Our DFT code for the forces and phonopy 4.13 for the interpolation, with our own scripts for the force constants and sums", "known_error": "In our tests of r²SCAN, 11 of 136 crystals with a measured structure had an imaginary mode, and in 7 crystals whose lowest mode was at 20i to 73i cm⁻¹, VASP's lay within 9 cm⁻¹ of it."}, "notes": ["Wavevectors q are in the reciprocal axes of the conventional cell.", "The remaining notes are on the crystal's structure and ground state.", "The gap in r²SCAN is typically 20 to 30% too narrow, by our tests."], "caution": "Some of these results are doubtful; see the notes after them.", "values": {"conductivity_W_per_m_K": null}, "structure": {"cell": {"a": 8.899, "b": 5.733, "c": 8.191, "beta": 93.12}, "sites": [["K", "2a", 0, 0, 0], ["Y", "2c", 0, 0, 0.5], ["Se", "4i", 0.3708, 0, 0.7247], ["O", "4i", 0.2439, 0, 0.5705], ["O", "4i", 0.3024, 0, 0.9029], ["O", "8j", 0.0232, 0.2661, 0.2984]], "relaxed_in": "r²SCAN", "starting_structure": "a calculated one from the Alexandria database"}, "ground_state": {"method": "r²SCAN", "program": "our DFT code", "energy_above_hull_meV_per_atom": 16, "magnetic_order": "none"}, "notes_on_the_results": {"notes": ["No conductivity was calculated, since the Boltzmann equation needs every phonon to be real.", "There are imaginary modes at 3 of the 6 wavevectors that were calculated. The lowest calculated mode is 29i cm⁻¹ at q = (1, 0, 1/2). It has 50% of its kinetic energy on O and 45% on K. K moves furthest. So the crystal would distort at 0 K, unless zero-point motion prevents it. Heat can make such a structure stable, which harmonic phonons can't show.", "The remaining notes are on the crystal's structure and ground state.", "The crystal lies 16 meV per atom above another structure of this formula, one built by analogy with a form of KNdS₂O₈, in space group P-1."]}, "run_times": {"this_property": ["Our DFT code, r²SCAN single point, 27 runs (12 atoms, 64 k-points): 19 to 27 s each on 4 vCPUs (Intel Xeon), summing to 11 min.", "Our DFT code, r²SCAN single point, 74 runs (24 atoms, 32 k-points): 7 to 23 s each on 16 vCPUs, summing to 17 min.", "Our DFT code, r²SCAN DFPT permittivity and Born charges with their ground state (12 atoms, 48 k-points, further k-points of its own for the field's response): 13 s on 16 vCPUs (Intel Xeon).", "phonopy, phonon spectrum and thermal properties from given force constants (12 atoms): 3 s on 4 vCPUs (AMD EPYC).", "phonopy, phonon density of states from given force constants (12 atoms): 2 s on 4 vCPUs (AMD EPYC).", "Together these used 5.2 vCPU-hours."]}}